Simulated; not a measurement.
{"formula": "InSe", "space_group": "Pnnm", "property": "large polarons", "method": {"name": "r²SCAN+rVV10, by Fröhlich's model and Feynman's solution of it, from the band masses, the Born charges and the vibrations at Γ, with the response to a field in r²SCAN", "program": "dft", "known_error": "In our tests on six simple semiconductors and halides, the electrons' coupling lay within 20% of the value that follows from measurements in five (listed by Devreese, arXiv:cond-mat/0004497) and was half of it in CuCl (whose measured phonon we took from memory), and holes, edges of d or f bands and compounds of Pb, Bi or Po weren't tested."}, "notes": ["Spin–orbit coupling is left out. Where an edge is made of the levels of In or Se, other than s levels, it can change that carrier's mass severalfold, and the other values change with the mass.", "Masses are in electron masses, at the polar phonons' energy from each band edge, and α is the Fröhlich coupling. The model leaves out short-range forces, which can trap a carrier whatever its α.", "Here k is in the reciprocal vectors of the cell that is given."], "caution": "Some of these results are doubtful; see the notes after them.", "values": {"electron_frohlich_coupling": 0.496, "electron_polaron_binding_meV": 11, "electron_polaron_mass_m_e": 0.22, "hole_frohlich_coupling": 0.569, "hole_polaron_binding_meV": 13, "hole_polaron_mass_m_e": 0.37, "mean_longitudinal_polar_phonon_meV": 22}, "structure": {"cell": {"a": 4.604, "b": 11.074, "c": 4.125}, "sites": [["In", "4g", 0.114, 0.1176, 0], ["Se", "4g", 0.016, 0.6497, 0]], "relaxed_in": "r²SCAN+rVV10", "starting_structure": "a calculated one from the Alexandria database"}, "ground_state": {"method": "r²SCAN+rVV10", "program": "dft", "energy_above_hull_meV_per_atom": 16, "magnetic_order": "none"}, "notes_on_the_results": {"notes": ["ε∞ is 10.75 and ε₀ is 18.4, and 1/ε∞ − 1/ε₀, as a mean over directions, is 0.0397. The longitudinal polar modes that screen most lie between 19 and 25 meV.", "Electrons, at a point near k = (0, 0.29, 0): the conductivity mass is 0.20, and α uses ⟨√m⟩² = 0.23. Summed over the polar modes, α is 0.50, and with a mean phonon of 23 meV the length √(ħ/2mω) is 27.0 Å. The polaron is bound by 11.2 meV, and its mass is 0.22. With the band's anisotropy, the coupling is taken to add to the polaron's mass as α = 0.55 would in a round band. By direction and band, the masses run from about 0.098 to 0.43 or more, so one mass stands for them only roughly.", "Holes, at a point near k = (0.38, 0, 0): the conductivity mass is 0.33, and α uses ⟨√m⟩² = 0.35. Summed over the polar modes, α is 0.57, and with a mean phonon of 22 meV the length √(ħ/2mω) is 21.9 Å. The polaron is bound by 12.9 meV, and its mass is 0.37. With the band's anisotropy, the coupling is taken to add to the polaron's mass as α = 0.64 would in a round band. By direction and band, the masses run from about 0.21 to 0.69 or more, so one mass stands for them only roughly.", "With so narrow a calculated gap, ε∞ and a light band's mass can be far off, and the polarons' values with them.", "The remaining notes are on the crystal's structure and ground state.", "The crystal lies 16 meV per atom above another structure of this formula, one from the Materials Project in space group R3m.", "At its size, the gap in r²SCAN+rVV10 is typically 20 to 40% too narrow, by our tests, and can be under half the real one."]}, "run_times": {"this_property": ["r²SCAN+rVV10 finite-difference Γ-point phonons with their ground state (8 atoms, 72 k-points): 25 s on 16 vCPUs (AMD EPYC).", "r²SCAN DFPT permittivity and Born charges with their ground state (8 atoms, 72 k-points, 360-point k-mesh for the density and further k-points of its own for the field's response): 60 s on 16 vCPUs (AMD EPYC).", "r²SCAN+rVV10 single point with band energies, 2 runs (8 atoms, 48 k-points): 8 s (bands at 99 k-points) and 9 s (bands at 98 k-points) on 16 vCPUs (AMD EPYC).", "r²SCAN+rVV10 single point with band energies, 2 runs (8 atoms, 48 k-points, bands at 1 k-point): 6 s each on 4 vCPUs (AMD EPYC).", "Together these used 28 vCPU-minutes."]}}